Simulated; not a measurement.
{"formula": "Li2La2Ti3O10", "space_group": "I4/mmm", "property": "Bader charges", "method": {"name": "r²SCAN, with Bader's analysis of the density", "program": "our DFT code", "known_error": "In our tests on over 100 crystals, our DFT code's and VASP's mean charges of an element differed by 0.01 e in the median, and by about 0.3 e at most, in perchlorates, where our DFT code's match a calculation with all the electrons."}, "notes": ["A Bader charge is not an oxidation state: in a salt it's usually smaller, and in an alloy it also counts how the atoms share the space.", "Our own script averages the atoms' charges, and gives any maximum of the density on a bond between two like atoms of a non-metal or metalloid to those atoms.", "The remaining notes are on the crystal's structure and ground state.", "The gap in r²SCAN is typically 20 to 30% too narrow, by our tests."], "values": {"mean_charges_e": {"Li": 0.9, "La": 2.18, "Ti": 2.32, "O": -1.31}, "mean_basin_volumes_Å3": {"Li": 3.2, "La": 17.3, "Ti": 6.8, "O": 13.4}}, "structure": {"cell": {"a": 3.851, "c": 26.351}, "sites": [["Li", "4d", 0, 0.5, 0.25], ["La", "4e", 0, 0, 0.4183], ["Ti", "2a", 0, 0, 0], ["Ti", "4e", 0, 0, 0.1591], ["O", "4c", 0, 0.5, 0], ["O", "4e", 0, 0, 0.0731], ["O", "4e", 0, 0, 0.2261], ["O", "8g", 0, 0.5, 0.144]], "relaxed_in": "r²SCAN", "starting_structure": "a calculated one from the Materials Project"}, "ground_state": {"method": "r²SCAN", "program": "our DFT code", "energy_above_hull_meV_per_atom": 15, "magnetic_order": "none"}, "run_times": {"this_property": ["Our DFT code, r²SCAN single point with Bader charges (17 atoms, 200 k-points): 19 s on 4 vCPUs (AMD EPYC)."]}}